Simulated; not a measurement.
{"formula": "Tl2CaCeS4", "space_group": "P2/m", "property": "orbital make-up of the electronic states", "method": {"name": "r²SCAN+rVV10, with Löwdin's projections of the states", "program": "our DFT code", "known_error": "In our tests on 61 crystals, our DFT code and VASP agreed within 0.05 eV on a centre and 1 point on a share nine times in ten, but another choice of orbitals often changes a share by 10 to 60% of itself, and typically moves a centre by 0.1 eV, or by 0.3 for an early metal's d and 0.7 for a metal's p."}, "notes": ["Our DFT code projects the states on free atoms' orbitals, made orthogonal by Löwdin's method, and our own script averages over energy, so counts and shares are approximate.", "A shell's centre is the mean energy of the middle 80% of its filled states, over all its element's atoms, and its marks are the means around their 10% and 90% points. Its count includes its share of the bonds, so a formally empty shell has one too.", "Energies are from the valence-band top, and states are counted down to −12 eV, or −17 for Tl 6s, Tl 6p, Ce 5d and S 3p. A shell may have gaps between its marks, so its centre is a mean and needn't be a level. Weight in a distant band can pull a mark far out, and the centre too.", "The shares of the highest filled and the lowest empty state are means over any states that are degenerate with them. Those within 0.3 eV can differ, since a flatter band nearby can outweigh that state.", "The rest of the states lies in shells that aren't named, such as most elements' outer s, or in no orbital, as between the atoms. Most metals' empty p shells aren't projected on, so their neighbours' counts and shares take in part of that weight.", "The empty d shell of Ca is projected on for the shares, and not for the counts.", "The d shells of Ca and Ce are wide enough to take in part of the neighbours' states, so their weight in the filled states can be too high.", "These states are calculated without spin–orbit coupling, which would split Ce 4f and Tl 6p.", "The remaining notes are on the crystal's structure and ground state.", "r²SCAN leaves the 4f electron of trivalent Ce at the Fermi level, which can make an insulator a metal. A partly filled 4f shell has several states in r²SCAN, and a calculation can end in one that is up to 0.1 eV per atom above the lowest.", "With spin–orbit coupling a gap in r²SCAN+rVV10 is usually too narrow, so it needn't be nearer the real one than the gap without."], "caution": "The crystal's structure or ground state is in some doubt; see the notes after the results.", "values": {"filled_shells": {"Tl 6s": {"electrons_per_atom": 1.9, "centre_eV": -4.26, "lower_mark_eV": -5.8, "upper_mark_eV": -0.9}, "Tl 6p": {"electrons_per_atom": 0.9, "centre_eV": null, "lower_mark_eV": null, "upper_mark_eV": -1.7}, "Ce 5d": {"electrons_per_atom": 2.1, "centre_eV": null, "lower_mark_eV": null, "upper_mark_eV": -1.4}, "Ce 4f": {"electrons_per_atom": 1.0, "centre_eV": -1.35, "lower_mark_eV": -2.4, "upper_mark_eV": -0.6}, "S 3p": {"electrons_per_atom": 4.7, "centre_eV": -2.11, "lower_mark_eV": -3.7, "upper_mark_eV": -1.1}}, "shares_within_0.3_eV_of_the_valence_band_top_percent": {"S 3p": 54, "Ce 4f": 21, "Tl 6s": 19, "Ce 5d": 1, "Ca 3d": 1, "Tl 6p": 1, "the rest": 2}, "shares_within_0.3_eV_of_the_conduction_band_bottom_percent": {"Ce 4f": 96, "S 3p": 2, "Tl 6p": 1, "Ce 5d": 1}, "shares_of_the_highest_filled_state_percent": {"S 3p": 49, "Ce 4f": 31, "Tl 6s": 18, "the rest": 2}, "shares_of_the_lowest_empty_state_percent": {"Ce 4f": 98, "Tl 6p": 2}}, "structure": {"cell": {"a": 6.985, "b": 4.111, "c": 7.736, "beta": 107.71}, "sites": [["Tl", "1a", 0, 0, 0], ["Tl", "1e", 0.5, 0.5, 0], ["Ca", "1f", 0, 0.5, 0.5], ["Ce", "1g", 0.5, 0, 0.5], ["S", "2m", 0.2481, 0, 0.7021], ["S", "2n", 0.275, 0.5, 0.2969]], "relaxed_in": "r²SCAN+rVV10", "starting_structure": "a calculated one from the Alexandria database"}, "ground_state": {"method": "r²SCAN+rVV10", "program": "our DFT code", "energy_above_hull_meV_per_atom": 30, "magnetic_order": "none"}, "notes_on_the_results": {"notes": ["Part of Tl 6p lies far down, among the s bands, which pull its lower mark down to −11.9 eV, and can pull its centre too, which comes out at −4.35 eV, so neither is given as a value.", "Part of Ce 5d lies far down, among the s bands, which pull its lower mark down to −12.1 eV, and can pull its centre too, which comes out at −3.84 eV, so neither is given as a value.", "The remaining notes are on the crystal's structure and ground state.", "In r²SCAN+rVV10, a gap as narrow as this crystal's is often half the real one, or less.", "Its Ce comes out tetravalent, with no moment, which is doubtful in a compound without N, O, F or Cl: in our tests Ce was trivalent in all 30 such compounds that had a gap and a measured structure, though most of their formulas ask for that. So the real crystal, if it exists, may have moments on Ce, and then a narrower gap or none, whatever the method's usual error."]}, "run_times": {"this_property": ["Our DFT code, r²SCAN+rVV10 single point with density of states, 2 runs (8 atoms, 140 k-points, 1,008-point k-mesh for the density of states): 36 to 37 s each on 16 vCPUs (Intel Xeon).", "Of these, the runs added for the analysis of the shells (methods run: r²SCAN+rVV10) used 9.6 vCPU-minutes.", "Of these, the runs added for the analysis of the band edges (methods run: r²SCAN+rVV10) used 9.9 vCPU-minutes.", "A calculation may also rest on runs that weren't added for it."]}}